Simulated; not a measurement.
{"subject": "Diffusion of one Cl adatom on Mo(211)", "series": ["Adatoms on Mo(211), in which the adatom changes", "Cl adatoms on metals' bcc (211) faces, in which the substrate's metal changes"], "substrate": "The cell has Mo₈₄ and one adatom, in 10.89 × 13.34 Å at 90°, and is 23.2 Å high. It was cut from the bcc crystal (a = 3.143 Å in r²SCAN+rVV10), with close-packed rows along x, and its lowest 36 atoms are held. The clean slab was relaxed in each semilocal method, also from one random shake, which found nothing lower by over 0.02 eV. No other reconstruction was tried, whatever the real face does.", "method": {"r²SCAN+rVV10": "Plane-wave PAW in the DFT code, with a cutoff of 450 eV (the middle of a smooth one), 3 × 3 k-points centred on Γ, Gaussian smearing of 0.15 eV extrapolated to zero, and a dipole correction. Sites and saddles were run without spin, unless a test of each found a lower magnetic state. Each site and saddle is converged to 0.03 eV/Å on DFT's own forces, and each saddle's DFT curvature along its path is negative or nearly zero, unless a doubt says otherwise. Forces had an SCF tolerance of 1e-6 eV an atom, which is looser than the default. Each energy had the default, and the program's search for lower electronic states. In a magnetic slab that search keeps the order of the slab's moments.", "PBEsol": "Converged in the same way at its own lattice constant (-0.4%), with a cutoff of 420 eV. Its points began at r²SCAN+rVV10's, and it had no search of its own for other sites or paths.", "RPBE": "Converged in the same way at its own lattice constant (+1.0%), with a cutoff of 420 eV. Its points began at r²SCAN+rVV10's, and it had no search of its own for other sites or paths.", "search": "The learned potential PET-MAD-S v1.6.0, corrected to this case's 24 r²SCAN+rVV10 points, proposed the structures. From 9 unlike places it found 2 sites and traced 3 paths between sites. Exchange with the surface's atoms isn't covered. Every energy here is DFT's, but which sites a saddle joins, and the stability of each point in other directions, rest on that corrected potential.", "left_out": "The energies have no zero-point or thermal part, and no spin–orbit coupling. The cell is neutral, and the surface has no defects but those named."}, "known_errors": ["Against 87 measured barriers on flat faces, mostly of metals, r²SCAN+rVV10's median error is 26% (0.08 eV), more often too high than too low, which misses our mark of 20%. Between cases that share an adatom or a substrate and differ by over 0.1 eV, it has the right order in 169 of 186 pairs, with a mean error of 47% of the mean difference. The measurements have errors too, and those of different laboratories sometimes differ severalfold. On the 67 that all three have, the median errors are 25% in r²SCAN+rVV10, 26% in PBEsol and 19% in RPBE.", "Against 26 measured adsorption energies of metal atoms, nearly all on metals, r²SCAN+rVV10's median error is 26% (0.53 eV; always guessing the measured median gives 15%), and it binds too strongly in 21. That misses our mark of 10%.", "A harder search from other starts, begun on another potential, was made for 24 random cases of this sort. It changed none of 31 barriers by over 0.03 eV, and 2 more had a value in only one of the searches. Rearranged structures are only met by chance, and it met one over 0.1 eV below the usual search's lowest in 1 of those cases. In one its lowest site was 1.6 eV (20%) higher.", "In 15 random cases on flat metals, two more layers with a finer k-mesh and more vacuum changed barriers by a mean of 0.01 eV (2% of their mean size) and at most 0.03 eV, and adsorption energies by a mean of 0.04 eV (1% or less of their mean size) and at most 0.14 eV. In 1 case the larger cell gave no barrier. In one more the two cells' lowest sites were unlike structures, 2.8 eV apart.", "In 11 random cases on flat metals, a wider cell changed barriers by a mean of 0.01 eV (3% of their mean size) and at most 0.07 eV, and adsorption energies by a mean of 0.04 eV (1% of their mean size) and at most 0.11 eV. In one more the two cells' lowest sites were unlike structures, 1.1 eV apart."], "meanings": "An adsorption energy is from the clean slab and the free atom, and is negative where the atom binds. A barrier for hopping is the highest saddle on the lowest route that was found from the adatom's lowest site to a copy of it, less that site's energy. A structure counts as rearranged, and not as a site, if an atom of the slab has left its place, or if the adatom lies over 2 Å below where it would touch the slab from above (by covalent radii).", "doubts": ["Some of these results are doubtful; see the notes after them."], "energies_eV": {"barrier for hopping, in the easiest direction": {"r²SCAN+rVV10": 0.517, "PBEsol": 0.516, "RPBE": 0.381}, "barrier for hopping, in any other direction": {"r²SCAN+rVV10": 0.69, "PBEsol": 0.63, "RPBE": 0.748}, "adsorption energy": {"r²SCAN+rVV10": -4.871, "PBEsol": -4.86, "RPBE": -4.245}}, "agreement_between_methods": ["The barrier for hopping spans 0.136 eV among these 3 methods, or 29% of their mean size.", "The adsorption energy spans 0.626 eV among these 3 methods, or 13% of their mean size.", "They agree on the sign of each energy that more than one of them gives."], "rates_per_second": {"about": "At 25, 100, 250 and 400 °C, for crossing one copy of that saddle from the site that its barrier counts from, by transition-state theory with no tunnelling or recrossing. Every method takes r²SCAN+rVV10's prefactors, which treat the adatom alone, on a held slab, as a quantum harmonic oscillator. The prefactors haven't been checked against measurements, and an error of 0.1 eV in a barrier changes a rate 49-fold at 25 °C and 5.6-fold at 400 °C.", "hopping, in the easiest direction": {"prefactor": "5.0e12, 5.0e12, 5.0e12, 5.0e12 (from vibrations of 2.1, 4.6 and 8.2 THz at the site, and 1.7 and 9.3 THz across the saddle)", "r²SCAN+rVV10": "9.2e3, 5.2e5, 5.2e7, 6.7e8", "PBEsol": "9.5e3, 5.4e5, 5.4e7, 6.9e8", "RPBE": "1.8e6, 3.6e7, 1.1e9, 7.0e9", "fastest_over_slowest": "2.0e2, 69, 20, 10"}, "hopping, in any other direction": {"prefactor": "6.1e12, 6.0e12, 5.9e12, 5.9e12 (from vibrations of 2.1, 4.6 and 8.2 THz at the site, and 2.3 and 6.1 THz across the saddle)", "r²SCAN+rVV10": "1.3e1, 2.9e3, 1.3e6, 4.0e7", "PBEsol": "1.4e2, 1.9e4, 5.0e6, 1.1e8", "RPBE": "1.4e0, 4.7e2, 3.7e5, 1.5e7", "fastest_over_slowest": "99, 39, 14, 7.6"}}, "routes_in_r²SCAN+rVV10": {"barrier for hopping, in the easiest direction": "The route runs along the close-packed rows. On the corrected potential the route has 1 move, of 2.7 Å, and advances by (2.7, 0.0) Å.", "barrier for hopping, in any other direction": "The route runs across the close-packed rows. On the corrected potential the route has 2 moves, of 2.5 and 2.4 Å, and advances by (0.0, 4.4) Å."}, "sites_and_saddles_in_r²SCAN+rVV10": {"lowest site": {"nearest_neighbours_A": "1 Mo at 2.46, 1 Mo at 2.47", "height_over_the_clean_slab's_outermost_atom_A": 2.1, "most_displaced_atom_of_the_slab": "Mo, by 0.08 Å", "adatom's_Bader_charge_e": -0.64, "adatom's_Hirshfeld_moment_muB": 0.0, "cell's_moment_muB": 0.28, "change_in_the_work_function_eV": 0.13, "atoms_around_the_adatom_A": "Cl 0.00 0.00 0.00; Mo 1.40 0.00 -2.02; Mo -1.40 0.00 -2.03; Mo 0.44 -2.21 -3.21; Mo 0.44 2.21 -3.21; Mo -0.52 0.00 -4.45; Mo -2.29 -2.21 -3.19; Mo -2.29 2.21 -3.19"}, "saddle of the hop in the easiest direction": {"energy_over_the_lowest_site_eV": 0.517, "nearest_neighbours_A": "1 Mo at 2.30", "height_over_the_clean_slab's_outermost_atom_A": 2.43, "most_displaced_atom_of_the_slab": "Mo, by 0.13 Å", "adatom's_Bader_charge_e": -0.6, "adatom's_Hirshfeld_moment_muB": 0.0, "cell's_moment_muB": 0.29, "change_in_the_work_function_eV": 0.25, "adatom's_rough_share_of_the_motion_along_the_path": 0.98, "atoms_around_the_adatom_A": "Cl 0.00 0.00 0.00; Mo -0.07 0.00 -2.30; Mo 2.66 0.00 -2.45; Mo -2.77 0.00 -2.42; Mo -0.98 -2.20 -3.52; Mo -0.98 2.21 -3.52"}, "saddle of the hop in another direction": {"energy_over_the_lowest_site_eV": 0.69, "nearest_neighbours_A": "1 Mo at 2.58, 1 Mo at 2.70, 1 Mo at 2.73", "height_over_the_clean_slab's_outermost_atom_A": 1.47, "most_displaced_atom_of_the_slab": "Mo, by 0.06 Å", "adatom's_Bader_charge_e": -0.68, "adatom's_Hirshfeld_moment_muB": 0.0, "cell's_moment_muB": 0.27, "change_in_the_work_function_eV": 0.02, "adatom's_rough_share_of_the_motion_along_the_path": 0.96, "atoms_around_the_adatom_A": "Cl 0.00 0.00 0.00; Mo -0.29 -0.02 -2.57; Mo 0.71 2.18 -1.44; Mo 0.70 -2.21 -1.44; Mo -2.10 2.23 -1.48; Mo -2.10 -2.27 -1.48; Mo 2.47 -0.02 -2.62; Mo -3.03 -0.02 -2.58"}}, "clean_surface": {"work_function_eV": {"r²SCAN+rVV10": 4.17, "PBEsol": 4.17, "RPBE": 3.91}, "top_layer's_d_band_centre_from_the_Fermi_level_eV": {"r²SCAN+rVV10": {"Mo": -0.21}}, "largest_Hirshfeld_moment_of_an_atom_muB": {"r²SCAN+rVV10": 0.22, "PBEsol": 0.0, "RPBE": 0.0}}, "free_atom": {"moment_muB": {"r²SCAN+rVV10": 1.0, "PBEsol": 1.0, "RPBE": 1.0}}, "notes_on_the_results": {"doubts": ["The clean slab is magnetic in r²SCAN+rVV10 (up to 0.22 μB on an atom), but not in PBEsol and RPBE. That magnetism may be an error of the functional, which its values then carry."]}, "run_times": ["r²SCAN+rVV10 relaxation of a bulk metal in the DFT code (1 atoms): 9 s on 8 vCPUs (AMD EPYC).", "r²SCAN+rVV10 relaxation of a clean slab (84 atoms): 2,131 s on 16 vCPUs (AMD EPYC).", "search for sites and paths on the learned potential PET-MAD-S v1.6.0 (85 atoms): 190 s on 8 vCPUs (AMD EPYC).", "r²SCAN+rVV10 single points that steer the search in the DFT code, 4 runs (85 atoms): 10 to 27 s each on one H100.", "search for sites and paths on the learned potential PET-MAD-S v1.6.0, corrected to the DFT points so far, 4 runs (85 atoms): 244 to 333 s each on 8 vCPUs (AMD EPYC, Intel Xeon).", "r²SCAN+rVV10 points that settle a minimum, and its search for lower states, in the DFT code, 2 runs (85 atoms): 108 to 124 s each on one H100.", "r²SCAN+rVV10 points that settle a saddle, and its search for lower states, in the DFT code, 2 runs (85 atoms): 129 to 138 s each on one H100.", "r²SCAN+rVV10 single point of a clean slab, with the search for lower states, in the DFT code (84 atoms): 2,612 s on 16 vCPUs (AMD EPYC).", "r²SCAN+rVV10 states of a free atom in the DFT code (1 atoms): 175 s on 8 vCPUs (AMD EPYC).", "r²SCAN+rVV10 single points for the adatom's vibrations in the DFT code, 3 runs (85 atoms): 58 to 67 s each on one H100.", "PBEsol relaxation of a bulk metal in the DFT code (1 atoms): 7 s on 8 vCPUs (AMD EPYC).", "PBEsol relaxation of a clean slab, 2 runs (84 atoms): 53 to 301 s each on 16 vCPUs (AMD EPYC).", "PBEsol single point of a clean slab, with the search for lower states, in the DFT code (84 atoms): 290 s on 16 vCPUs (AMD EPYC).", "PBEsol states of a free atom in the DFT code (1 atoms): 29 s on 8 vCPUs (AMD EPYC).", "PBEsol points that settle a minimum, and its search for lower states, in the DFT code (85 atoms): 33 s on one H100.", "PBEsol points that settle a saddle, and its search for lower states, in the DFT code, 2 runs (85 atoms): 41 to 43 s each on one H100.", "RPBE relaxation of a bulk metal in the DFT code (1 atoms): 7 s on 8 vCPUs (AMD EPYC).", "RPBE relaxation of a clean slab, 2 runs (84 atoms): 43 to 375 s each on 16 vCPUs (AMD EPYC).", "RPBE single point of a clean slab, with the search for lower states, in the DFT code (84 atoms): 322 s on 16 vCPUs (AMD EPYC).", "RPBE states of a free atom in the DFT code (1 atoms): 31 s on 8 vCPUs (AMD EPYC).", "RPBE points that settle a minimum, and its search for lower states, in the DFT code (85 atoms): 40 s on one H100.", "RPBE points that settle a saddle, and its search for lower states, in the DFT code, 2 runs (85 atoms): 41 to 56 s each on one H100."]}